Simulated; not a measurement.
{"formula": "Ni2FeNbO6", "space_group": "R3", "property": "band gap", "method": {"name": "HSE06, without phonons or spin–orbit coupling", "program": "dft", "known_error": "In our tests on 44 magnetic insulators of 3d metals, HSE06 missed the measured gap, mostly an edge of absorption, by 0.7 eV on average, and was usually too wide."}, "notes": ["Whether the gap is direct is judged in the zone of the magnetic cell, which is twice as large as the crystal's primitive cell and folds its bands.", "Excitations within a partly filled d shell can absorb light far below this gap.", "The remaining notes are on the crystal's structure and ground state.", "r²SCAN+U can choose the wrong magnetic order, or give one to a crystal that really has none."], "values": {"band_gap_eV": 3.54, "gap_type": "direct", "least_direct_gap_eV": 3.54, "sizes_of_the_largest_moments_within_atomic_spheres_μB": {"Fe": 3.96, "Ni": 1.7, "O": 0.13}}, "structure": {"cell": {"a": 5.095, "c": 13.968}, "sites": [["Ni", "3a", 0, 0, 0], ["Ni", "3a", 0, 0, 0.4974], ["Fe", "3a", 0, 0, 0.7064], ["Nb", "3a", 0, 0, 0.2034], ["O", "9b", 0.0309, 0.3474, 0.2659], ["O", "9b", 0.0356, 0.6787, 0.7671]], "relaxed_in": "r²SCAN+U (U = 2.4 eV on Ni and 2.5 eV on Fe)", "starting_structure": "a calculated one from the Alexandria database"}, "ground_state": {"method": "r²SCAN+U", "program": "dft", "energy_above_hull_meV_per_atom": 39, "band_gap_eV": 2.55, "magnetic_order": "antiferromagnetic"}, "run_times": {"this_property": ["HSE06 single point with band energies (20 atoms, 32 k-points, bands at 3 k-points, spin-polarised): 51 s on 16 vCPUs (AMD EPYC)."]}}